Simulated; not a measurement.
{"material": "amorphous SiO₂/largely crystalline HfO₂ with an oxide layer of 75% Sn and 25% Ag", "family": "dipole layers between amorphous silica and largely crystalline hafnia", "design": {"dopant": "Sn", "codopant": "Ag", "share": 25}, "added_cations_1e14_per_cm2": {"Ag": 1.81, "Sn": 5.44}, "method": "Learned potentials made this structure. NEP89 quenched the two films, and PET-MAD relaxed them, and then, with every mass set to 25 u, melted the middle of the stack at 5000 K, held it at 3200 K for 4.5 ps, cooled it to 1400 K in 9 ps and then to 100 K, and relaxed it. r²SCAN at 500 eV (PAW, Γ point, dipole correction) then relaxed it for up to 12 steps, towards 0.12 eV/Å. Atoms tagged 0 stayed where the potentials put them, and those tagged 2 moved as one body. The undoped stacks' and crystalline oxides' values were calculated beforehand in the DFT code, with the same PAW files. A threshold shift is the vacuum step of a blank, which is the same stack with a layer of HfO₂, less this stack's.", "check_against_measurements": "This method missed its check: for six elements, differences between mean shifts were 0.32 V off, where 0.25 was allowed and predicting no change gives 0.44. That supports a large change's direction, and not its size. The other quantities are unchecked. No measured shift was compared for Ag. No measured shift was compared for Sn.", "limits": "There is no silicon channel, gate metal or fixed charge, and the layer was put at the interface by hand. The potentials have no explicit long-range electrostatics. PET-MAD's energies favour large dipoles more than r²SCAN's do, so it probably exaggerates differences between layers. The slab's free faces can set its gap. The melt's height is fixed by an assumed volume for each oxide, which the added thickness mostly repeats.", "note": "This is one small glass. Its step scatters from glass to glass by 0.6 to 1.2 V, depending on the layer, so only the mean of many is a prediction. A state's shares are as the DFT code divides it among the atoms, and another division would give other shares.", "zero_of_the_shifts": "The blank only adds HfO₂ to HfO₂, which should shift nothing, yet its vacuum step lies 0.26 ± 0.05 V from that of the stack with no layer, for an unknown cause. So the zero of these shifts is unsure by about that much, and those from the blank were mostly more negative than the measured ones. This layer's mean shift is negative from the blank and positive from the stack with no layer, so the calculation doesn't show which way it moves a threshold.", "threshold_shift_of_all_cells_V": {"mean": -0.268, "standard_error": 0.071, "cells": 116, "mean_from_the_stack_with_no_layer": 0.018}, "r2SCAN": {"vacuum_step_hafnia_less_silica_eV": -2.735, "slab_gap_eV": 1.719, "highest_filled_state_shares": {"Si": 0.02, "O": 0.49, "Hf": 0.01, "Sn": 0.01, "Ag": 0.48}, "lowest_empty_state_shares": {"Si": 0.01, "O": 0.57, "Hf": 0.04, "Sn": 0.33, "Ag": 0.05}, "threshold_shift_V": 1.109, "largest_force_left_eV_per_angstrom": 0.716, "dopants": {"Ag": {"effective_coordination_number": 3.7, "oxygen_bond_angstrom": 2.405, "share_of_its_oxygens_on_Si": 0.62, "share_of_its_oxygens_on_Hf": 0.12}, "Sn": {"effective_coordination_number": 4.72, "oxygen_bond_angstrom": 2.018, "share_of_its_oxygens_on_Si": 0.42, "share_of_its_oxygens_on_Hf": 0.5}}, "Si_O_Si_bridges": 43, "oxygens_on_one_Si": 11, "O_O_bonds": 0}, "structure_from_the_learned_potentials": {"cell_angstrom": [10.5, 10.5, 29.0], "elements": "Si Si O O Si O O Si O Si Si Si O O O O Si Si O O O O Si O O O O O Si O Si O O O O O Si O Si O Si O O O O O O O O O Si O Si Si Si Si O Si O O O O O Si Si O O O O O O Si O O O O O O Hf O O O O O Hf O O Hf O Hf O O Hf O O O Hf Hf O Hf Hf O O Hf O O O O Hf Hf O Hf Hf Hf O O O O Hf O O O O O O O Hf O Hf Hf O O Hf O O O O Hf Hf Hf O Hf O O O O Sn Sn O O O O O O O O Sn Ag Ag Sn Sn O Sn O O", "tags": "100111101110010111010010101001011010100111000111111010001110000100111010112212212112222221111121121222211212222121211112221111112122212121211122111111111111111111111", "positions_angstrom": [[6.327, 4.03, 12.303], [10.06, 7.42, 6.234], [2.42, 7.739, 7.373], [3.665, 7.923, 9.634], [0.334, 8.724, 10.865], [0.549, 3.437, 9.392], [5.714, 6.142, 9.385], [6.4, 3.985, 6.781], [5.695, 10.271, 10.549], [2.402, 10.425, 12.039], [8.488, 1.798, 12.002], [7.18, 6.887, 5.928], [9.618, 8.591, 7.286], [1.844, 0.83, 13.226], [2.889, 2.609, 8.297], [0.701, 9.343, 9.434], [0.408, 3.608, 11.011], [7.081, 5.172, 9.407], [6.654, 5.325, 5.838], [10.024, 4.888, 11.498], [2.307, 5.9, 5.577], [6.117, 7.909, 5.198], [3.526, 4.275, 11.387], [0.992, 3.598, 6.771], [4.152, 3.948, 9.926], [8.722, 7.001, 5.368], [0.132, 7.161, 10.636], [6.251, 1.048, 8.345], [8.091, 9.01, 7.651], [4.708, 3.624, 12.345], [3.432, 8.661, 8.223], [2.176, 0.666, 10.59], [7.292, 7.164, 16.052], [0.709, 1.144, 8.218], [6.795, 4.31, 10.765], [4.889, 4.062, 7.35], [9.321, 6.304, 11.074], [2.571, 5.163, 8.051], [4.986, 8.916, 5.822], [0.429, 6.346, 19.241], [1.582, 0.138, 9.147], [9.04, 8.605, 14.656], [0.806, 8.001, 5.33], [0.138, 6.085, 6.995], [6.625, 2.439, 6.2], [6.473, 9.495, 13.024], [7.807, 1.308, 10.589], [9.568, 9.53, 11.389], [9.976, 2.402, 11.629], [8.413, 6.022, 9.733], [4.647, 6.877, 10.406], [2.778, 10.134, 8.216], [8.911, 7.283, 15.573], [1.266, 2.675, 8.106], [3.678, 4.028, 8.417], [6.469, 0.862, 6.72], [3.697, 5.911, 11.335], [5.373, 9.381, 11.865], [7.392, 2.856, 12.716], [7.447, 4.266, 7.98], [7.717, 10.283, 6.664], [4.834, 8.659, 7.429], [3.55, 8.438, 5.136], [6.916, 0.333, 9.656], [1.484, 5.181, 6.826], [7.299, 7.582, 7.414], [1.991, 3.721, 11.541], [7.808, 9.561, 9.14], [8.635, 0.656, 13.143], [5.354, 0.035, 5.795], [5.406, 7.807, 11.478], [2.321, 7.546, 5.758], [2.926, 9.606, 18.067], [7.796, 4.238, 20.244], [3.774, 4.293, 23.813], [6.219, 7.787, 23.861], [5.426, 7.864, 19.838], [6.539, 6.035, 22.049], [7.656, 0.787, 22.328], [2.215, 2.578, 18.342], [3.818, 6.032, 21.852], [0.994, 0.75, 16.484], [2.85, 7.833, 20.248], [9.073, 9.535, 21.852], [7.656, 4.286, 22.335], [9.027, 7.787, 23.809], [3.773, 0.788, 23.804], [2.407, 7.784, 22.33], [6.214, 0.782, 23.854], [1.442, 4.54, 18.501], [5.173, 0.737, 19.547], [7.845, 9.642, 18.175], [9.182, 9.672, 19.692], [5.098, 4.274, 19.776], [9.02, 0.789, 23.805], [1.954, 5.485, 13.723], [1.434, 0.542, 18.363], [10.321, 6.035, 23.438], [7.881, 0.723, 20.253], [2.408, 4.286, 22.335], [5.072, 9.533, 23.432], [6.538, 2.537, 22.046], [1.293, 9.536, 22.05], [6.365, 4.311, 18.238], [3.238, 3.135, 15.16], [6.218, 4.282, 23.864], [10.164, 3.954, 19.262], [9.066, 2.54, 21.852], [5.07, 6.034, 23.44], [2.404, 0.787, 22.333], [3.817, 2.543, 21.854], [6.784, 7.681, 18.257], [7.659, 7.785, 22.334], [3.829, 2.536, 19.654], [1.288, 6.034, 22.043], [5.925, 4.258, 16.097], [10.236, 1.026, 19.364], [8.215, 7.763, 19.982], [8.881, 2.489, 19.763], [9.025, 4.293, 23.81], [3.82, 9.533, 21.848], [1.287, 2.536, 22.043], [2.682, 0.741, 20.166], [5.4, 6.164, 18.001], [2.644, 4.334, 20.204], [0.883, 5.336, 16.763], [9.131, 5.818, 19.746], [3.712, 0.519, 15.575], [10.32, 9.534, 23.439], [4.062, 6.178, 19.697], [0.969, 7.783, 23.86], [0.963, 0.787, 23.862], [5.069, 2.535, 23.439], [4.668, 7.533, 15.128], [0.968, 4.283, 23.86], [0.409, 9.178, 18.756], [3.776, 7.786, 23.803], [4.08, 9.44, 19.734], [10.318, 2.536, 23.437], [1.112, 7.527, 17.63], [7.567, 2.495, 18.232], [3.86, 9.099, 16.194], [6.543, 9.534, 22.041], [9.066, 6.037, 21.852], [6.404, 5.277, 13.353], [2.746, 6.148, 18.222], [1.863, 1.683, 14.981], [0.545, 4.921, 14.841], [1.581, 8.998, 11.922], [8.494, 7.108, 12.194], [0.272, 2.948, 14.868], [9.755, 7.566, 16.92], [5.402, 9.223, 17.604], [6.462, 1.172, 16.066], [2.119, 8.193, 16.048], [9.292, 5.877, 14.863], [5.897, 6.017, 15.095], [2.576, 7.516, 13.524], [8.734, 1.682, 15.19], [8.396, 9.071, 12.877], [6.507, 0.682, 18.035], [7.851, 5.811, 18.228], [4.862, 2.34, 15.867], [3.919, 9.918, 12.376], [4.927, 2.638, 17.866]]}, "structure_after_r2SCAN": {"cell_angstrom": [10.5, 10.5, 29.0], "elements": "Si Si O O Si O O Si O Si Si Si O O O O Si Si O O O O Si O O O O O Si O Si O O O O O Si O Si O Si O O O O O O O O O Si O Si Si Si Si O Si O O O O O Si Si O O O O O O Si O O O O O O Hf O O O O O Hf O O Hf O Hf O O Hf O O O Hf Hf O Hf Hf O O Hf O O O O Hf Hf O Hf Hf Hf O O O O Hf O O O O O O O Hf O Hf Hf O O Hf O O O O Hf Hf Hf O Hf O O O O Sn Sn O O O O O O O O Sn Ag Ag Sn Sn O Sn O O", "tags": "100111101110010111010010101001011010100111000111111010001110000100111010112212212112222221111121121222211212222121211112221111112122212121211122111111111111111111111", "positions_angstrom": [[6.391, 3.794, 12.119], [10.06, 7.42, 6.234], [2.42, 7.739, 7.373], [3.746, 7.957, 9.629], [0.356, 8.63, 10.806], [0.52, 3.406, 9.385], [5.769, 6.051, 9.292], [6.4, 3.985, 6.781], [5.85, 10.437, 10.68], [2.543, 10.255, 11.922], [8.581, 1.653, 11.933], [7.18, 6.887, 5.928], [9.618, 8.591, 7.286], [2.24, 0.728, 13.146], [2.889, 2.609, 8.297], [0.731, 9.269, 9.39], [0.4, 3.561, 10.992], [7.13, 5.118, 9.378], [6.654, 5.325, 5.838], [9.949, 4.785, 11.471], [2.307, 5.9, 5.577], [6.117, 7.909, 5.198], [3.517, 4.426, 11.603], [0.992, 3.598, 6.771], [3.958, 4.079, 9.983], [8.722, 7.001, 5.368], [0.178, 7.05, 10.669], [6.251, 1.048, 8.345], [8.091, 9.01, 7.651], [4.806, 3.476, 12.175], [3.432, 8.661, 8.223], [2.213, 0.576, 10.553], [8.385, 6.663, 15.578], [0.709, 1.144, 8.218], [6.906, 4.086, 10.613], [4.889, 4.062, 7.35], [9.33, 6.236, 11.099], [2.571, 5.163, 8.051], [4.986, 8.916, 5.822], [1.653, 5.846, 18.667], [1.564, 0.105, 9.117], [9.745, 8.502, 14.359], [0.806, 8.001, 5.33], [0.138, 6.085, 6.995], [6.625, 2.439, 6.2], [6.567, 9.371, 13.08], [8.036, 1.288, 10.442], [9.519, 9.366, 11.243], [10.053, 2.339, 11.705], [8.395, 6.038, 9.774], [4.811, 6.909, 10.293], [2.778, 10.134, 8.216], [9.935, 7.05, 15.04], [1.266, 2.675, 8.106], [3.678, 4.028, 8.417], [6.469, 0.862, 6.72], [3.902, 6.053, 11.312], [5.565, 9.316, 11.8], [7.309, 2.512, 12.643], [7.447, 4.266, 7.98], [7.717, 10.283, 6.664], [4.834, 8.659, 7.429], [3.55, 8.438, 5.136], [6.992, 0.363, 9.626], [1.484, 5.181, 6.826], [7.299, 7.582, 7.414], [1.916, 3.77, 11.596], [7.776, 9.527, 9.134], [8.8, 0.498, 13.046], [5.354, 0.035, 5.795], [5.768, 7.84, 11.199], [2.321, 7.546, 5.758], [4.057, 9.078, 17.552], [9.045, 3.708, 19.676], [5.034, 3.775, 23.239], [7.479, 7.269, 23.287], [6.644, 7.262, 19.227], [7.799, 5.517, 21.475], [8.916, 0.269, 21.755], [3.426, 2.082, 17.794], [5.078, 5.514, 21.279], [2.016, 0.333, 16.123], [4.089, 7.312, 19.681], [10.333, 9.017, 21.278], [8.917, 3.768, 21.761], [10.287, 7.27, 23.236], [5.033, 0.27, 23.23], [3.668, 7.266, 21.757], [7.474, 0.265, 23.28], [2.658, 4.068, 17.851], [6.389, 0.224, 19.089], [8.982, 9.144, 17.643], [10.35, 9.165, 19.142], [6.322, 3.789, 19.177], [10.281, 0.271, 23.231], [3.08, 4.988, 13.248], [2.602, 0.026, 17.933], [11.581, 5.517, 22.864], [9.087, 0.239, 19.691], [3.668, 3.768, 21.761], [6.332, 9.015, 22.858], [7.798, 2.019, 21.473], [2.553, 9.018, 21.477], [7.646, 3.749, 17.7], [4.4, 2.827, 14.985], [7.478, 3.764, 23.29], [11.375, 3.458, 18.588], [10.326, 2.022, 21.279], [6.33, 5.516, 22.866], [3.664, 0.269, 21.759], [5.077, 2.025, 21.28], [8.014, 7.202, 17.68], [8.919, 7.267, 21.76], [5.045, 2.026, 19.07], [2.549, 5.517, 21.47], [7.212, 3.667, 15.627], [11.477, 0.496, 18.988], [9.444, 7.251, 19.43], [10.135, 1.978, 19.187], [10.285, 3.775, 23.236], [5.081, 9.015, 21.274], [2.548, 2.018, 21.469], [3.916, 0.237, 19.617], [6.595, 5.627, 17.253], [3.846, 3.87, 19.591], [2.026, 5.088, 16.183], [10.366, 5.309, 19.18], [4.755, 0.218, 15.086], [11.58, 9.016, 22.866], [5.248, 5.649, 19.086], [2.229, 7.265, 23.286], [2.224, 0.269, 23.288], [6.33, 2.018, 22.866], [5.715, 7.167, 14.886], [2.228, 3.765, 23.287], [1.567, 8.683, 18.241], [5.037, 7.268, 23.229], [5.328, 8.908, 19.138], [11.579, 2.018, 22.864], [2.229, 7.083, 17.028], [8.818, 1.957, 17.655], [4.935, 8.759, 15.661], [7.804, 9.016, 21.467], [10.327, 5.519, 21.278], [6.721, 5.011, 13.128], [3.958, 5.672, 17.598], [2.973, 1.427, 14.794], [1.564, 4.56, 14.327], [1.578, 8.924, 11.889], [8.553, 6.991, 12.301], [1.357, 2.692, 14.868], [10.817, 7.212, 16.394], [6.505, 8.791, 17.154], [7.582, 0.568, 15.539], [3.139, 7.901, 15.458], [10.568, 5.85, 14.142], [6.746, 5.548, 14.983], [2.856, 7.268, 13.172], [10.056, 1.168, 14.827], [8.525, 8.954, 12.863], [7.638, 0.198, 17.499], [9.032, 5.311, 17.713], [6.105, 1.878, 15.272], [4.021, 9.609, 12.227], [6.183, 2.03, 17.343]]}, "run_times": ["melt and quench of 2 cells with the learned potential PET-MAD, 64 runs (165 atoms): 2,189 to 5,012 s each on 4 vCPUs (AMD EPYC, Intel Xeon).", "r²SCAN relaxation, 127 runs (165 atoms): 136 to 1,533 s each on 16 vCPUs (AMD EPYC, Intel Xeon).", "HSE06 single point, 4 runs (165 atoms): 758 to 1,166 s each on 16 vCPUs (Intel Xeon)."]}